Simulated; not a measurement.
{"formula": "NaBaPdH3", "space_group": "P6_3/mmc", "property": "orbital make-up of the electronic states", "method": {"name": "r²SCAN, with Löwdin's projections of the states", "program": "our DFT code", "known_error": "In our tests on 61 crystals, our DFT code and VASP agreed within 0.05 eV on a centre and 1 point on a share nine times in ten, but another choice of orbitals often changes a share by 10 to 60% of itself, and typically moves a centre by 0.1 eV, or by 0.3 for an early metal's d and 0.7 for a metal's p."}, "notes": ["Our DFT code projects the states on free atoms' orbitals, made orthogonal by Löwdin's method, and our own script averages over energy, so counts and shares are approximate.", "A shell's centre is the mean energy of the middle 80% of its filled states, over all its element's atoms, and its marks are the means around their 10% and 90% points. Its count includes its share of the bonds, so a formally empty shell has one too.", "Energies are from the valence-band top, and states are counted down to −12 eV, or −17 for Ba 5p. A shell may have gaps between its marks, so its centre is a mean and needn't be a level. Weight in a distant band can pull a mark far out, and the centre too.", "The shares of the highest filled and the lowest empty state are means over any states that are degenerate with them. Those within 0.3 eV can differ, since a flatter band nearby can outweigh that state.", "The empty d shell of Ba is projected on for the shares, and not for the counts.", "The d shell of Ba is wide enough to take in part of the neighbours' states, so its weight in the filled states can be too high.", "These states are calculated without spin–orbit coupling, which would split Ba 5p.", "The remaining notes are on the crystal's structure and ground state.", "The gap in r²SCAN is typically 20 to 30% too narrow, by our tests."], "caution": "Some of these results are doubtful; see the notes after them.", "structure": {"cell": {"a": 6.066, "c": 6.055}, "sites": [["Na", "2a", 0, 0, 0], ["Ba", "2c", "1/3", "2/3", 0.25], ["Pd", "2d", "1/3", "2/3", 0.75], ["H", "6h", 0.8312, 0.6624, 0.25]], "relaxed_in": "r²SCAN", "starting_structure": "a measured one from the Crystallography Open Database"}, "values": {"filled_shells": {"Ba 5p": {"electrons_per_atom": 6.0, "centre_eV": -13.1, "lower_mark_eV": -13.3, "upper_mark_eV": -12.9}, "Pd 4d": {"electrons_per_atom": 9.6, "centre_eV": -2.26, "lower_mark_eV": -4.4, "upper_mark_eV": -0.8}, "H 1s": {"electrons_per_atom": 1.5, "centre_eV": -3.57, "lower_mark_eV": -5.1, "upper_mark_eV": -0.6}}, "shares_within_0.3_eV_of_the_valence_band_top_percent": {"Pd 4d": 47, "H 1s": 39, "Ba 5d": 10, "the rest": 5}, "shares_within_0.3_eV_of_the_conduction_band_bottom_percent": {"Ba 5d": 51, "H 1s": 5, "Pd 4d": 3, "the rest": 41}, "shares_of_the_highest_filled_state_percent": {"H 1s": 46, "Pd 4d": 44, "Ba 5d": 5, "the rest": 5}, "shares_of_the_lowest_empty_state_percent": {"Ba 5d": 54, "Pd 4d": 3, "H 1s": 3, "the rest": 39}}, "ground_state": {"method": "r²SCAN", "program": "our DFT code", "energy_above_hull_meV_per_atom": 0, "magnetic_order": "none"}, "notes_on_the_results": {"notes": ["The highest energy at which Ba 5p holds most of the states is −12.96 eV, and the next band begins 6.80 eV above that.", "The rest of the states lies in shells that aren't named, such as most elements' outer s, or in no orbital, as between the atoms. At the conduction-band bottom it is so large that the named shells are a poor description. Most metals' empty p shells aren't projected on, so their neighbours' counts and shares take in part of that weight."]}, "run_times": {"this_property": ["Our DFT code, r²SCAN single point with density of states, 2 runs (12 atoms, 100 k-points, 1,089-point k-mesh for the density of states): 5 to 8 s each on 16 vCPUs (AMD EPYC).", "Of these, the runs added for the analysis of the shells (methods run: r²SCAN) used 2.1 vCPU-minutes.", "Of these, the runs added for the analysis of the band edges (methods run: r²SCAN) used 80 vCPU-seconds.", "A calculation may also rest on runs that weren't added for it."]}}